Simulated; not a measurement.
{"formula": "CeMnSe3", "space_group": "P2_1/m", "property": "magnetic ground state among collinear orders", "method": {"name": "r²SCAN", "program": "dft", "known_error": "On compounds of Ce, Yb and the actinides in our tests, it told rightly whether a magnet has a net moment or is an antiferromagnet in 29 of 41, and gave moments to 30 of 43 that have no magnetic order. Its competing phases and elements may have used any of our builds. Put on one zero, their energies agreed within 0.13 meV per atom in nine of ten, but about one magnetic run in fifty ended in another state."}, "notes": ["The moments are spins alone, and a site's is that within a sphere whose radius is about 0.4 of its atom's shortest bond.", "A label such as Se1 counts that element's sites, in the structure's order.", "The polarisation is averaged over about 0.1 eV.", "Moments that are too large can reverse the polarisation's sign, as they do in iron.", "r²SCAN leaves the 4f electron of trivalent Ce at the Fermi level, which can make an insulator a metal. A partly filled 4f shell has several states in r²SCAN, and a calculation can end in one that is up to 0.1 eV per atom above the lowest.", "In our tests r²SCAN made most magnetic metals' net moments too large, a few by over half. A weak moment can be several times too large, and even a large one may not be real.", "Without a U, r²SCAN can turn an insulating sulfide or selenide with moments into a metal, as r²SCAN did GaV₄S₈ in our tests, though most such metals had no gap in HSE06 either.", "The moment on Ce is the spin alone, without the orbital moment, which opposes the spin and is usually larger."], "caution": "Some of these results are doubtful; see the notes after them.", "values": {"magnetic_order": "ferromagnetic", "kind_of_order_is_decided_in_this_method": true, "net_moment_μB_per_formula_unit": 5.0, "magnetisation_T": 0.49, "site_moments_μB": {"Ce": 0.67, "Mn": 4.18, "Se1": -0.1, "Se3": -0.06}, "spin_polarisation_at_fermi_level_percent": 96, "list_of_orders": [{"order": "parallel spins", "energy_meV_per_magnetic_atom": 0}, {"order": "spins opposed in all of the Mn–Mn pairs at 3.77 Å, none at 6.37 Å and all at 6.46 Å", "energy_meV_per_magnetic_atom": 14.9}, {"order": "spins opposed in all of the Mn–Mn pairs at 3.77 Å, all at 6.37 Å and none at 6.46 Å", "energy_meV_per_magnetic_atom": 16.6}, {"order": "spins opposed in none of the Mn–Mn pairs at 3.77 Å, none at 6.37 Å and all at 6.46 Å", "energy_meV_per_magnetic_atom": 21}]}, "structure": {"cell": {"a": 7.432, "b": 4.003, "c": 8.08, "beta": 95.63}, "sites": [["Ce", "2e", 0.1298, 0.25, 0.2815], ["Mn", "2e", 0.6476, 0.25, 0.1577], ["Se", "2e", 0.1197, 0.25, 0.8904], ["Se", "2e", 0.5925, 0.25, 0.8314], ["Se", "2e", 0.7882, 0.25, 0.4609]], "relaxed_in": "r²SCAN", "starting_structure": "a calculated one from the Alexandria database"}, "ground_state": {"method": "r²SCAN", "program": "dft", "energy_above_hull_meV_per_atom": 58}, "notes_on_the_results": {"notes": ["By their coarse meshes of k-points, the list's energies can be several meV off.", "Another structure of this formula, one built by analogy with a form of PdUSe₃, in space group Pnma, lies 37 meV per atom below the crystal.", "This is the lowest state found from 16 collinear starts. The list's distances and energies, per Ce or Mn atom, are from rougher runs with fewer k-points, on the structure relaxed from parallel spins. With the two compared states relaxed and with the full k-points, the best other state (spins opposed in all of the pairs at 3.77 Å, all at 6.37 Å and none at 6.46 Å) lies 13.1 meV per Ce or Mn atom higher. The list leaves out further states, from +25 up.", "It isn't a half-metal: the minority spin has a gap of 0.44 eV, but the Fermi level lies 0.07 eV below it."]}}